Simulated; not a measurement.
{"material": "Ti₂Pd₃ on β-Ga₂O₃(001)", "family": "contacts to zinc oxide and gallium oxide", "design": {"semiconductor": "beta-Ga2O3", "face": "(001)", "contact": "Ti2Pd3"}, "name": "Ti₂Pd₃ on β-Ga₂O₃(001)", "semiconductor": "beta-Ga2O3", "semiconductor_face": "(001)", "contact": "Ti2Pd3", "contact_structure": "relaxed from COD 1522188", "contact_space_group": "Cmcm", "spin": "none, so any magnetic order is left out", "terminating_element": null, "segregated_element": null, "method": "Periodic cells of alternating semiconductor and contact, each with two interfaces and its own orientation of the contact, which takes the strain. The learned potential PET-MAD chose each cell's endings and arrangement. The DFT code then relaxed all but the semiconductor's middle in r²SCAN (PAW, 480 eV). A barrier joins r²SCAN's Fermi level to the bulk's HSE06 band edges through the electrostatic potential in that middle. It and the interface energy are means of the cell's two interfaces. The interface energy is against the bulk semiconductor and the strained contact, whose strain energy is the learned potential's, at the chemical potentials given, which are in the middle of any range that is left free, and against the pure element for any added atoms. That with no reservoir has each cell at the potentials that favour it least, of those that the two crystals allow. A relaxation has settled once its forces are under 0.12 eV/Å and the next step promises under 0.03 eV, or once they are under 0.35 eV/Å and two steps have gained under 0.03 eV.", "check_against_measurements": {"summary": "This method failed its comparison with measurements on such contacts. Against published electron barriers of 28 contacts on ZnO and β-Ga₂O₃, it was 0.57 eV off (root mean square), and 0.28 eV too low on average. The difference between two contacts was 0.75 eV off, which is worse than the 0.25 eV of predicting none, as it makes barriers vary with the metal far more than measured ones do. Compounds and interface energies are unchecked. That comparison came before the search was made to favour stoichiometric faces, and a rerun of most of its cases was still worse than predicting none. The calculated gaps of ZnO and β-Ga₂O₃ are only 2.50 and 4.19 eV, against a measured 3.35 (as quoted in Allen's thesis, University of Canterbury, 2008) and 4.88 (as quoted by Mock et al., Physical Review B 96, 245205, 2017), so hole barriers are probably too low. So these values are this method's, and aren't known to be a real contact's.", "properties": {}}, "notes": ["every interface is clean and at 0 K; the search lets the outer 3 to 4 Å of each crystal mix, which for a reactive metal can take up most or all of the contact, as that may be only 11 Å thick", "the search is short and can miss the lowest arrangement, and the barriers have no image lowering or band bending", "the k-mesh is shifted to leave out the zone's centre, so states at a band's very edge aren't sampled; a negative barrier means that the Fermi level lies in the band, and its size is rough", "in choosing the cells, any more or less O than a stoichiometric face has was priced at whichever end of the semiconductor's range of chemical potentials favours it least"], "caution": "Some of these results are doubtful; see the notes after them.", "electron_barrier_eV": 0.05, "hole_barrier_eV": 4.14, "hse06_band_gap_eV": 4.19, "interface_energy_J_per_m2": -1.22, "interface_energy_with_no_reservoir_J_per_m2": 0.47, "values_are": "means over the cells", "cells_without_a_result": 0, "barrier_standard_error_eV": 0.19, "barrier_standard_error_is": "from the 0.27 eV by which such a contact's cells usually scatter", "chemical_potentials_against_the_elements_eV": {"Ga": -2.61, "O": -1.74, "Ti": -0.79, "Pd": -0.52}, "cells": [{"contact_face": "(110)", "contact_strains_percent": [6.9, 0.8], "area_angstrom2": 74.5, "formula": "Ga64O105Pd42Ti31", "electron_barrier_eV": 0.1, "hole_barrier_eV": 4.09, "interface_energy_J_per_m2": -1.55, "rough_electron_barriers_at_the_semiconductors_upper_and_lower_faces_from_the_field_in_its_middle_eV": [-0.25, 0.45], "k_mesh": [4, 4, 1], "largest_force_eV_per_angstrom": 0.041, "relaxation_settled": true, "thickest_mixed_layer_angstrom": 1.0, "contact_atoms": 73, "contact_atoms_over_3.6_angstrom_from_the_semiconductors": 43, "structure_from_the_learned_potential": {"lattice_angstrom": [[4.557, 6.128, 0.0], [-7.596, 6.128, 0.0], [2.735, -0.802, 40.273]], "species": ["Pd", "Pd", "Pd", "Pd", "Ti", "Pd", "Pd", "Pd", "Pd", "Ti", "Pd", "Pd", "Ti", "O", "Ti", "Ti", "Ti", "O", "O", "O", "Ga", "O", "O", "O", "O", "Ga", "O", "Ga", "O", "O", "Ga", "O", "Ga", "Ga", "Ga", "Ga", "O", "O", "O", "O", "O", "O", "O", "O", "Ga", "Ga", "Ga", "Ga", "O", "O", "O", "O", "Ga", "Ga", "Ga", "Ga", "O", "O", "O", "O", "O", "O", "O", "O", "Ga", "Ga", "Ga", "Ga", "O", "O", "O", "O", "Ga", "Ga", "Ga", "Ga", "O", "O", "O", "O", "O", "O", "O", "O", "Ga", "Ga", "Ga", "Ga", "O", "O", "O", "O", "Ga", "Ga", "Ga", "Ga", "O", "O", "O", "O", "O", "O", "O", "O", "Ga", "Ga", "Ga", "Ga", "O", "O", "O", "O", "Ga", "Ga", "Ga", "Ga", "O", "O", "O", "O", "O", "O", "O", "O", "Ga", "Ga", "Ga", "Ga", "O", "O", "O", "O", "Ga", "Ga", "Ga", "Ga", "O", "O", "O", "O", "O", "O", "O", "O", "Ga", "Ga", "Ga", "Ga", "O", "O", "O", "O", "Ga", "Ga", "Ga", "Ga", "O", "O", "O", "O", "O", "O", "O", "O", "Ga", "Ga", "Ga", "Ga", "O", "O", "Ga", "O", "O", "Ga", "Ga", "Ga", "O", "O", "O", "O", "O", "O", "O", "O", "Ti", "Ti", "Ti", "Ti", "O", "Pd", "Ti", "Pd", "Pd", "Pd", "Pd", "Pd", "Ti", "Ti", "Pd", "Pd", "Ti", "Ti", "Pd", "Pd", "Pd", "Pd", "Ti", "Ti", "Pd", "Pd", "Ti", "Ti", "Pd", "Pd", "Pd", "Pd", "Ti", "Ti", "Pd", "Pd", "Ti", "Ti", "Pd", "Pd", "Pd", "Pd", "Ti", "Ti", "Pd", "Pd", "Ti", "Ti", "Pd", "Pd", "Pd", "Pd", "Ti", "Ti", "Pd", "Pd", "Ti", "Ti"], "cartesian_positions_angstrom": [[-3.526, 8.681, -15.402], [0.166, 5.379, -15.334], [3.054, 5.15, -15.159], [-0.661, 8.15, -14.943], [1.787, 7.491, -14.519], [-6.37, 4.74, -14.583], [-3.555, 4.31, -14.302], [-0.003, 1.264, -14.354], [-4.959, 7.071, -13.759], [-1.053, 3.614, -13.768], [-2.271, 6.758, -13.248], [1.606, 3.585, -13.398], [-1.714, 9.337, -12.804], [1.662, 6.72, -12.818], [0.027, 5.816, -12.408], [3.208, 5.478, -12.475], [-4.486, 5.677, -11.886], [-1.116, 4.144, -11.969], [-3.155, 10.108, -11.87], [-4.77, 3.807, -11.74], [1.579, 2.18, -11.402], [-5.915, 6.292, -10.784], [-0.011, 6.318, -10.675], [-3.136, 6.114, -10.743], [3.107, 6.068, -10.733], [-1.35, 3.334, -10.257], [0.082, 2.185, -10.204], [-3.206, 9.474, -10.096], [-1.636, 8.421, -10.017], [-4.636, 8.38, -10.046], [0.012, 9.292, -9.955], [1.637, 8.44, -10.036], [-1.558, 6.54, -9.501], [1.579, 6.516, -9.499], [-0.002, 0.427, -9.479], [-4.558, 6.626, -9.292], [-1.509, 4.653, -8.937], [-2.991, 10.816, -8.866], [-4.56, 4.63, -8.812], [1.536, 4.777, -8.759], [-0.06, 6.816, -8.173], [3.106, 6.796, -8.158], [-3.023, 6.727, -8.116], [-6.09, 6.722, -8.11], [0.063, 4.847, -7.489], [2.974, 4.845, -7.445], [-3.021, 4.787, -7.401], [-1.536, 10.939, -7.379], [-4.539, 9.03, -7.218], [0.001, 2.929, -7.209], [-1.519, 9.033, -7.168], [-3.047, 2.89, -7.183], [-0.006, 8.042, -6.78], [1.514, 1.985, -6.812], [-1.502, 1.957, -6.801], [-3.034, 8.081, -6.771], [-3.071, 11.296, -6.292], [-4.55, 5.188, -6.28], [1.516, 5.252, -6.242], [-1.495, 5.163, -6.312], [-0.006, 7.604, -5.03], [-1.516, 1.492, -5.047], [-3.034, 7.59, -5.035], [-6.077, 7.618, -5.06], [-3.038, 10.878, -4.484], [-4.557, 4.751, -4.484], [1.519, 4.751, -4.484], [-1.519, 4.751, -4.484], [0.0, 3.757, -4.196], [-4.557, 9.885, -4.196], [-3.038, 3.757, -4.196], [-1.519, 9.885, -4.196], [0.0, 1.848, -3.866], [-4.557, 7.976, -3.866], [1.519, 7.976, -3.866], [-1.519, 7.976, -3.866], [-3.038, 12.213, -3.178], [-4.557, 6.085, -3.178], [1.519, 6.085, -3.178], [-1.519, 6.085, -3.178], [0.0, 8.141, -2.462], [-1.519, 2.013, -2.462], [-3.038, 8.141, -2.462], [-6.076, 8.141, -2.462], [0.0, 6.251, -1.775], [3.038, 6.251, -1.775], [-3.038, 6.251, -1.775], [-6.076, 6.251, -1.775], [0.0, 4.341, -1.445], [3.038, 4.341, -1.445], [-3.038, 4.341, -1.445], [-1.519, 10.469, -1.445], [0.0, 9.476, -1.156], [-1.519, 3.348, -1.156], [-3.038, 9.476, -1.156], [1.519, 3.348, -1.156], [0.0, 0.476, -0.616], [-4.557, 6.604, -0.616], [1.519, 6.604, -0.616], [-1.519, 6.604, -0.616], [0.0, 9.008, 0.616], [-1.519, 2.88, 0.616], [-3.038, 9.008, 0.616], [1.519, 2.88, 0.616], [0.0, 0.008, 1.156], [-4.557, 6.136, 1.156], [1.519, 6.136, 1.156], [-1.519, 6.136, 1.156], [0.0, 5.143, 1.445], [3.038, 5.143, 1.445], [-3.038, 5.143, 1.445], [-6.076, 5.143, 1.445], [0.0, 3.233, 1.775], [-4.557, 9.361, 1.775], [-3.038, 3.233, 1.775], [-1.519, 9.361, 1.775], [0.0, 1.343, 2.462], [-4.557, 7.471, 2.462], [1.519, 7.471, 2.462], [-1.519, 7.471, 2.462], [0.0, 9.527, 3.178], [-1.519, 3.399, 3.178], [-3.038, 9.527, 3.178], [1.519, 3.399, 3.178], [0.0, 7.636, 3.866], [-1.519, 1.509, 3.866], [-3.038, 7.636, 3.866], [-6.076, 7.636, 3.866], [0.0, 5.727, 4.196], [3.038, 5.727, 4.196], [-3.038, 5.727, 4.196], [-6.076, 5.727, 4.196], [-4.557, 4.734, 4.484], [-1.519, 4.734, 4.484], [-3.038, 10.861, 4.484], [1.519, 4.734, 4.484], [0.002, 1.862, 5.057], [-4.556, 8.008, 5.062], [1.519, 7.997, 5.051], [-1.52, 8.015, 5.058], [-4.572, 4.282, 6.285], [-1.523, 4.258, 6.262], [-3.031, 10.436, 6.316], [1.526, 4.269, 6.277], [1.516, 7.516, 6.791], [0.004, 1.386, 6.802], [-1.52, 7.559, 6.808], [-4.547, 7.552, 6.814], [-3.032, 6.558, 7.181], [3.037, 6.545, 7.196], [-0.012, 6.552, 7.186], [-6.062, 6.571, 7.222], [-0.003, 4.622, 7.372], [-3.043, 4.63, 7.374], [3.033, 4.631, 7.419], [-1.514, 10.782, 7.443], [-3.055, 2.73, 8.117], [0.008, 2.729, 8.127], [-4.543, 8.879, 8.179], [-1.517, 8.874, 8.188], [-1.515, 4.795, 8.78], [1.521, 4.787, 8.831], [-4.578, 4.805, 8.855], [-2.988, 10.935, 8.991], [-1.534, 2.896, 9.426], [1.54, 2.916, 9.498], [-0.007, 9.052, 9.519], [-3.007, 9.078, 9.603], [-3.04, 7.186, 9.92], [3.027, 7.169, 9.933], [-1.512, 6.193, 9.965], [0.031, 7.16, 9.947], [-6.1, 7.184, 10.02], [1.538, 6.15, 10.078], [-4.579, 6.197, 10.08], [-0.015, 0.052, 10.251], [-3.032, 3.276, 10.661], [-0.025, 3.178, 10.681], [-4.554, 9.427, 10.79], [-1.451, 9.179, 10.896], [-1.463, 5.387, 11.655], [1.472, 5.307, 11.741], [-4.417, 5.554, 11.773], [-3.387, 11.854, 12.039], [-3.073, 4.403, 12.11], [-0.002, 4.208, 12.167], [3.044, 4.18, 12.441], [-1.42, 8.589, 12.7], [-3.097, 9.216, 13.18], [1.331, 7.016, 13.615], [-0.344, 0.812, 13.59], [0.303, 9.612, 14.031], [-1.46, 3.236, 14.063], [-5.329, 6.252, 13.878], [1.302, 2.909, 14.147], [-2.56, 5.923, 14.604], [-3.783, 8.363, 14.776], [-0.023, 5.42, 15.034], [2.799, 5.128, 15.303], [-1.149, 7.996, 15.692], [-2.02, 10.968, 15.638], [1.664, 7.961, 15.886], [-4.143, 4.386, 16.455], [-0.321, 1.32, 16.067], [-5.153, 7.052, 16.543], [-1.318, 3.973, 16.752], [-2.466, 6.372, 17.161], [1.4, 3.331, 16.921], [-3.496, 9.276, 17.254], [0.321, 6.173, 17.516], [-0.569, 8.759, 18.068], [3.25, 5.707, 17.877], [-6.267, 5.108, 18.225], [-2.39, 1.986, 18.426], [-3.328, 4.672, 18.96], [0.436, 1.662, 18.716], [-4.581, 7.239, 19.134], [-0.7, 4.145, 19.265], [-1.557, 6.693, 19.749], [2.197, 3.686, 19.554], [-2.773, 9.637, 20.044], [1.064, 6.588, 20.191], [-0.159, 9.007, 20.543], [3.689, 5.956, 20.441], [-5.643, 5.648, 20.895], [-1.958, 2.663, 21.079], [-3.135, 5.156, 21.406], [0.582, 2.012, 21.271], [-4.416, 8.101, 21.785], [-0.457, 4.899, 21.972], [-1.385, 7.635, 22.317], [2.342, 4.565, 22.238], [-2.707, 10.194, 22.552], [1.116, 7.104, 22.75], [-4.433, 3.736, 23.105], [-0.655, 0.57, 23.151], [-5.561, 6.185, 23.444], [-1.772, 3.045, 23.614], [-2.561, 5.865, 23.79], [1.01, 2.802, 23.764], [-3.559, 8.43, 24.33], [0.239, 5.411, 24.583]]}, "structure_relaxed_in_r2scan": {"lattice_angstrom": [[4.557, 6.128, 0.0], [-7.596, 6.128, 0.0], [2.777, -0.885, 40.243]], "species": ["Pd", "Pd", "Pd", "Pd", "Ti", "Pd", "Pd", "Pd", "Pd", "Ti", "Pd", "Pd", "Ti", "O", "Ti", "Ti", "Ti", "O", "O", "O", "Ga", "O", "O", "O", "O", "Ga", "O", "Ga", "O", "O", "Ga", "O", "Ga", "Ga", "Ga", "Ga", "O", "O", "O", "O", "O", "O", "O", "O", "Ga", "Ga", "Ga", "Ga", "O", "O", "O", "O", "Ga", "Ga", "Ga", "Ga", "O", "O", "O", "O", "O", "O", "O", "O", "Ga", "Ga", "Ga", "Ga", "O", "O", "O", "O", "Ga", "Ga", "Ga", "Ga", "O", "O", "O", "O", "O", "O", "O", "O", "Ga", "Ga", "Ga", "Ga", "O", "O", "O", "O", "Ga", "Ga", "Ga", "Ga", "O", "O", "O", "O", "O", "O", "O", "O", "Ga", "Ga", "Ga", "Ga", "O", "O", "O", "O", "Ga", "Ga", "Ga", "Ga", "O", "O", "O", "O", "O", "O", "O", "O", "Ga", "Ga", "Ga", "Ga", "O", "O", "O", "O", "Ga", "Ga", "Ga", "Ga", "O", "O", "O", "O", "O", "O", "O", "O", "Ga", "Ga", "Ga", "Ga", "O", "O", "O", "O", "Ga", "Ga", "Ga", "Ga", "O", "O", "O", "O", "O", "O", "O", "O", "Ga", "Ga", "Ga", "Ga", "O", "O", "Ga", "O", "O", "Ga", "Ga", "Ga", "O", "O", "O", "O", "O", "O", "O", "O", "Ti", "Ti", "Ti", "Ti", "O", "Pd", "Ti", "Pd", "Pd", "Pd", "Pd", "Pd", "Ti", "Ti", "Pd", "Pd", "Ti", "Ti", "Pd", "Pd", "Pd", "Pd", "Ti", "Ti", "Pd", "Pd", "Ti", "Ti", "Pd", "Pd", "Pd", "Pd", "Ti", "Ti", "Pd", "Pd", "Ti", "Ti", "Pd", "Pd", "Pd", "Pd", "Ti", "Ti", "Pd", "Pd", "Ti", "Ti", "Pd", "Pd", "Pd", "Pd", "Ti", "Ti", "Pd", "Pd", "Ti", "Ti"], "cartesian_positions_angstrom": [[-3.562, 8.742, -15.412], [0.123, 5.436, -15.294], [2.987, 5.209, -15.125], [-0.695, 8.18, -14.992], [1.742, 7.559, -14.481], [-6.417, 4.796, -14.583], [-3.624, 4.325, -14.284], [0.02, 1.312, -14.357], [-4.907, 7.062, -13.77], [-1.09, 3.641, -13.767], [-2.187, 6.697, -13.282], [1.613, 3.586, -13.358], [-1.766, 9.347, -12.866], [1.655, 6.765, -12.783], [0.1, 5.765, -12.392], [3.191, 5.472, -12.481], [-4.491, 5.7, -11.901], [-1.139, 4.117, -11.939], [-3.167, 10.139, -11.842], [-4.838, 3.826, -11.753], [1.601, 2.247, -11.349], [-5.914, 6.306, -10.736], [-0.016, 6.282, -10.637], [-3.157, 6.096, -10.663], [3.113, 6.101, -10.706], [-1.357, 3.329, -10.251], [0.097, 2.216, -10.14], [-3.186, 9.48, -10.091], [-1.629, 8.424, -9.954], [-4.626, 8.406, -9.971], [0.002, 9.311, -9.999], [1.622, 8.453, -9.999], [-1.564, 6.53, -9.519], [1.589, 6.508, -9.536], [0.014, 0.428, -9.509], [-4.548, 6.621, -9.3], [-1.512, 4.639, -8.888], [-2.99, 10.814, -8.828], [-4.566, 4.607, -8.776], [1.541, 4.786, -8.732], [-0.072, 6.796, -8.133], [3.12, 6.796, -8.138], [-3.035, 6.716, -8.076], [-6.07, 6.721, -8.079], [0.06, 4.865, -7.494], [2.986, 4.866, -7.453], [-3.016, 4.786, -7.414], [-1.53, 10.948, -7.389], [-4.535, 9.054, -7.132], [0.007, 2.951, -7.137], [-1.522, 9.047, -7.089], [-3.042, 2.895, -7.11], [-0.006, 8.043, -6.784], [1.519, 1.987, -6.821], [-1.495, 1.955, -6.804], [-3.034, 8.073, -6.773], [-3.059, 11.313, -6.266], [-4.547, 5.19, -6.256], [1.521, 5.264, -6.22], [-1.501, 5.167, -6.283], [-0.005, 7.62, -5.007], [-1.514, 1.507, -5.023], [-3.037, 7.603, -5.01], [-6.074, 7.635, -5.037], [-3.038, 10.878, -4.484], [-4.557, 4.751, -4.484], [1.519, 4.751, -4.484], [-1.519, 4.751, -4.484], [0.0, 3.757, -4.196], [-4.557, 9.885, -4.196], [-3.038, 3.757, -4.196], [-1.519, 9.885, -4.196], [0.0, 1.848, -3.866], [-4.557, 7.976, -3.866], [1.519, 7.976, -3.866], [-1.519, 7.976, -3.866], [-3.038, 12.213, -3.178], [-4.557, 6.085, -3.178], [1.519, 6.085, -3.178], [-1.519, 6.085, -3.178], [0.0, 8.141, -2.462], [-1.519, 2.013, -2.462], [-3.038, 8.141, -2.462], [-6.076, 8.141, -2.462], [0.0, 6.251, -1.775], [3.038, 6.251, -1.775], [-3.038, 6.251, -1.775], [-6.076, 6.251, -1.775], [0.0, 4.341, -1.445], [3.038, 4.341, -1.445], [-3.038, 4.341, -1.445], [-1.519, 10.469, -1.445], [0.0, 9.476, -1.156], [-1.519, 3.348, -1.156], [-3.038, 9.476, -1.156], [1.519, 3.348, -1.156], [0.0, 0.476, -0.616], [-4.557, 6.604, -0.616], [1.519, 6.604, -0.616], [-1.519, 6.604, -0.616], [0.0, 9.008, 0.616], [-1.519, 2.88, 0.616], [-3.038, 9.008, 0.616], [1.519, 2.88, 0.616], [0.0, 0.008, 1.156], [-4.557, 6.136, 1.156], [1.519, 6.136, 1.156], [-1.519, 6.136, 1.156], [0.0, 5.143, 1.445], [3.038, 5.143, 1.445], [-3.038, 5.143, 1.445], [-6.076, 5.143, 1.445], [0.0, 3.233, 1.775], [-4.557, 9.361, 1.775], [-3.038, 3.233, 1.775], [-1.519, 9.361, 1.775], [0.0, 1.343, 2.462], [-4.557, 7.471, 2.462], [1.519, 7.471, 2.462], [-1.519, 7.471, 2.462], [0.0, 9.527, 3.178], [-1.519, 3.399, 3.178], [-3.038, 9.527, 3.178], [1.519, 3.399, 3.178], [0.0, 7.636, 3.866], [-1.519, 1.509, 3.866], [-3.038, 7.636, 3.866], [-6.076, 7.636, 3.866], [0.0, 5.727, 4.196], [3.038, 5.727, 4.196], [-3.038, 5.727, 4.196], [-6.076, 5.727, 4.196], [-4.557, 4.734, 4.484], [-1.519, 4.734, 4.484], [-3.038, 10.861, 4.484], [1.519, 4.734, 4.484], [0.001, 1.85, 5.031], [-4.557, 7.997, 5.033], [1.52, 7.984, 5.027], [-1.52, 8.002, 5.033], [-4.568, 4.277, 6.26], [-1.522, 4.252, 6.239], [-3.031, 10.428, 6.29], [1.524, 4.268, 6.252], [1.517, 7.522, 6.798], [0.002, 1.392, 6.806], [-1.521, 7.563, 6.815], [-4.552, 7.556, 6.814], [-3.035, 6.548, 7.089], [3.038, 6.529, 7.116], [-0.011, 6.543, 7.1], [-6.064, 6.553, 7.134], [-0.001, 4.614, 7.386], [-3.042, 4.622, 7.387], [3.034, 4.618, 7.432], [-1.513, 10.769, 7.454], [-3.042, 2.739, 8.092], [-0.002, 2.736, 8.099], [-4.555, 8.884, 8.137], [-1.507, 8.884, 8.153], [-1.517, 4.8, 8.751], [1.513, 4.796, 8.797], [-4.572, 4.81, 8.825], [-2.987, 10.942, 8.95], [-1.532, 2.896, 9.452], [1.56, 2.928, 9.535], [-0.018, 9.053, 9.551], [-2.998, 9.091, 9.66], [-3.028, 7.183, 9.801], [3.031, 7.151, 9.862], [-1.508, 6.193, 9.977], [0.039, 7.148, 9.867], [-6.095, 7.173, 9.94], [1.54, 6.145, 10.09], [-4.56, 6.213, 10.066], [-0.01, 0.059, 10.246], [-3.03, 3.29, 10.634], [-0.021, 3.178, 10.654], [-4.549, 9.448, 10.743], [-1.458, 9.149, 10.877], [-1.429, 5.383, 11.632], [1.48, 5.293, 11.718], [-4.372, 5.631, 11.759], [-3.372, 11.882, 12.022], [-3.085, 4.425, 12.119], [0.006, 4.177, 12.199], [3.043, 4.187, 12.497], [-1.422, 8.546, 12.762], [-3.162, 9.126, 13.143], [1.357, 6.995, 13.639], [-0.316, 0.82, 13.556], [0.325, 9.598, 14.009], [-1.444, 3.202, 14.066], [-5.328, 6.209, 13.962], [1.304, 2.911, 14.176], [-2.535, 5.861, 14.584], [-3.788, 8.31, 14.785], [-0.014, 5.374, 15.062], [2.795, 5.099, 15.321], [-1.125, 7.944, 15.638], [-2.022, 10.967, 15.685], [1.674, 7.926, 15.879], [-4.119, 4.359, 16.436], [-0.292, 1.304, 16.052], [-5.119, 7.05, 16.613], [-1.264, 3.933, 16.76], [-2.461, 6.348, 17.14], [1.438, 3.314, 16.95], [-3.489, 9.251, 17.252], [0.281, 6.182, 17.535], [-0.561, 8.759, 18.022], [3.26, 5.717, 17.877], [-6.292, 5.103, 18.237], [-2.424, 1.981, 18.421], [-3.349, 4.699, 18.96], [0.418, 1.686, 18.74], [-4.589, 7.249, 19.159], [-0.732, 4.17, 19.261], [-1.632, 6.747, 19.728], [2.193, 3.695, 19.562], [-2.791, 9.667, 20.054], [1.014, 6.604, 20.16], [-0.199, 9.009, 20.507], [3.629, 5.983, 20.439], [-5.695, 5.705, 20.906], [-1.945, 2.664, 21.055], [-3.156, 5.163, 21.395], [0.59, 2.028, 21.297], [-4.394, 8.075, 21.786], [-0.471, 4.892, 21.908], [-1.393, 7.645, 22.3], [2.338, 4.562, 22.242], [-2.71, 10.166, 22.539], [1.141, 7.058, 22.679], [-4.431, 3.712, 23.067], [-0.597, 0.556, 23.147], [-5.535, 6.158, 23.47], [-1.792, 3.059, 23.58], [-2.597, 5.872, 23.754], [0.987, 2.838, 23.779], [-3.555, 8.423, 24.321], [0.167, 5.415, 24.524]]}}, {"contact_face": "(110)", "contact_strains_percent": [6.9, 0.8], "area_angstrom2": 74.5, "formula": "Ga64O102Pd38Ti29", "electron_barrier_eV": -0.0, "hole_barrier_eV": 4.19, "interface_energy_J_per_m2": -0.89, "rough_electron_barriers_at_the_semiconductors_upper_and_lower_faces_from_the_field_in_its_middle_eV": [0.11, -0.11], "k_mesh": [4, 4, 1], "largest_force_eV_per_angstrom": 0.082, "relaxation_settled": true, "thickest_mixed_layer_angstrom": 3.1, "contact_atoms": 67, "contact_atoms_over_3.6_angstrom_from_the_semiconductors": 32, "structure_from_the_learned_potential": {"lattice_angstrom": [[4.557, 6.128, 0.0], [-7.596, 6.128, 0.0], [3.051, 2.695, 38.335]], "species": ["Ti", "Ti", "Pd", "Pd", "Ti", "Pd", "Pd", "Pd", "Pd", "Pd", "Ti", "Pd", "Ti", "Ti", "O", "Ti", "Ti", "Ti", "O", "O", "O", "O", "O", "O", "O", "O", "Ga", "Ga", "Ga", "Ga", "O", "O", "O", "O", "Ga", "Ga", "Ga", "Ga", "O", "O", "O", "O", "O", "O", "O", "O", "Ga", "Ga", "Ga", "Ga", "O", "O", "O", "O", "Ga", "Ga", "Ga", "Ga", "O", "O", "O", "O", "O", "O", "O", "O", "Ga", "Ga", "Ga", "Ga", "O", "O", "O", "O", "Ga", "Ga", "Ga", "Ga", "O", "O", "O", "O", "O", "O", "O", "O", "Ga", "Ga", "Ga", "Ga", "O", "O", "O", "O", "Ga", "Ga", "Ga", "Ga", "O", "O", "O", "O", "O", "O", "O", "O", "Ga", "Ga", "Ga", "Ga", "O", "O", "O", "O", "Ga", "Ga", "Ga", "Ga", "O", "O", "O", "O", "O", "O", "O", "O", "Ga", "Ga", "Ga", "Ga", "O", "O", "O", "O", "Ga", "Ga", "Ga", "Ga", "O", "O", "O", "O", "O", "O", "O", "O", "Ga", "Ga", "Ga", "Ga", "O", "O", "O", "O", "Ga", "Ga", "Ga", "Ga", "O", "O", "O", "O", "O", "O", "O", "O", "Ga", "Ga", "Ga", "Ga", "O", "O", "O", "O", "Ti", "Ti", "Ga", "Ga", "O", "O", "O", "O", "Ti", "O", "Ti", "Ti", "Pd", "Ga", "Pd", "Pd", "Pd", "Ga", "Pd", "Ti", "Pd", "Pd", "Pd", "Ti", "Ti", "Pd", "Pd", "Pd", "Pd", "Ti", "Ti", "Pd", "Pd", "Ti", "Ti", "Pd", "Pd", "Pd", "Pd", "Ti", "Ti", "Pd", "Pd", "Ti", "Ti", "Pd", "Pd", "Pd", "Pd", "Ti", "Ti", "Pd", "Pd", "Ti", "Ti", "Pd", "Pd", "Pd", "Pd"], "cartesian_positions_angstrom": [[-2.707, 8.621, -15.785], [0.991, 5.197, -15.938], [-2.095, 5.698, -15.279], [2.128, 2.709, -15.639], [-4.713, 6.377, -14.619], [-2.312, 2.754, -14.46], [0.239, 1.522, -14.186], [-2.339, 10.973, -14.36], [2.734, 5.961, -14.144], [0.106, 6.385, -13.798], [-0.054, 9.683, -13.817], [-2.021, 8.102, -13.533], [-0.249, 3.846, -13.299], [-4.603, 9.038, -13.087], [-4.159, 7.181, -12.947], [-2.903, 5.492, -12.501], [-2.924, 11.855, -12.128], [1.568, 5.828, -11.915], [-4.243, 4.079, -12.0], [1.441, 3.899, -11.905], [-1.455, 4.178, -11.861], [-3.396, 10.063, -11.741], [3.113, 6.273, -10.875], [-6.245, 6.178, -10.791], [-2.981, 6.201, -10.712], [0.232, 6.279, -10.67], [0.026, 9.497, -10.31], [-1.504, 3.4, -10.192], [-3.059, 9.39, -10.051], [1.498, 3.323, -10.072], [-4.612, 8.38, -9.994], [-1.481, 8.457, -10.081], [-0.026, 2.334, -9.974], [1.554, 8.509, -9.984], [-4.578, 6.494, -9.63], [-1.476, 6.566, -9.568], [-0.007, 0.475, -9.418], [1.496, 6.711, -9.27], [-4.59, 4.665, -8.954], [1.572, 4.705, -8.84], [-1.448, 4.71, -8.874], [-3.083, 10.794, -8.835], [-3.029, 6.738, -8.178], [-6.082, 6.726, -8.163], [3.046, 6.787, -8.136], [-0.023, 6.783, -8.094], [-3.034, 4.87, -7.453], [-1.529, 10.962, -7.429], [-0.001, 4.84, -7.398], [3.042, 4.796, -7.391], [-4.554, 9.014, -7.192], [-1.546, 9.052, -7.226], [0.028, 2.92, -7.2], [-3.034, 2.937, -7.224], [-3.036, 8.031, -6.812], [-6.067, 8.044, -6.798], [-0.014, 8.143, -6.778], [-1.508, 2.006, -6.775], [-3.043, 11.334, -6.286], [-4.56, 5.171, -6.312], [1.525, 5.196, -6.288], [-1.526, 5.178, -6.288], [-0.001, 7.621, -5.054], [-1.523, 1.484, -5.055], [-3.034, 7.597, -5.056], [-6.076, 7.592, -5.051], [-3.038, 10.878, -4.484], [-4.557, 4.751, -4.484], [1.519, 4.751, -4.484], [-1.519, 4.751, -4.484], [0.0, 3.757, -4.196], [-4.557, 9.885, -4.196], [-3.038, 3.757, -4.196], [-1.519, 9.885, -4.196], [0.0, 1.848, -3.866], [-4.557, 7.976, -3.866], [1.519, 7.976, -3.866], [-1.519, 7.976, -3.866], [-3.038, 12.213, -3.178], [-4.557, 6.085, -3.178], [1.519, 6.085, -3.178], [-1.519, 6.085, -3.178], [0.0, 8.141, -2.462], [-1.519, 2.013, -2.462], [-3.038, 8.141, -2.462], [-6.076, 8.141, -2.462], [0.0, 6.251, -1.775], [3.038, 6.251, -1.775], [-3.038, 6.251, -1.775], [-6.076, 6.251, -1.775], [0.0, 4.341, -1.445], [3.038, 4.341, -1.445], [-3.038, 4.341, -1.445], [-1.519, 10.469, -1.445], [0.0, 9.476, -1.156], [-1.519, 3.348, -1.156], [-3.038, 9.476, -1.156], [1.519, 3.348, -1.156], [0.0, 0.476, -0.616], [-4.557, 6.604, -0.616], [1.519, 6.604, -0.616], [-1.519, 6.604, -0.616], [0.0, 9.008, 0.616], [-1.519, 2.88, 0.616], [-3.038, 9.008, 0.616], [1.519, 2.88, 0.616], [0.0, 0.008, 1.156], [-4.557, 6.136, 1.156], [1.519, 6.136, 1.156], [-1.519, 6.136, 1.156], [0.0, 5.143, 1.445], [3.038, 5.143, 1.445], [-3.038, 5.143, 1.445], [-6.076, 5.143, 1.445], [0.0, 3.233, 1.775], [-4.557, 9.361, 1.775], [-3.038, 3.233, 1.775], [-1.519, 9.361, 1.775], [0.0, 1.343, 2.462], [-4.557, 7.471, 2.462], [1.519, 7.471, 2.462], [-1.519, 7.471, 2.462], [0.0, 9.527, 3.178], [-1.519, 3.399, 3.178], [-3.038, 9.527, 3.178], [1.519, 3.399, 3.178], [0.0, 7.636, 3.866], [-1.519, 1.509, 3.866], [-3.038, 7.636, 3.866], [-6.076, 7.636, 3.866], [0.0, 5.727, 4.196], [3.038, 5.727, 4.196], [-3.038, 5.727, 4.196], [-6.076, 5.727, 4.196], [-4.557, 4.734, 4.484], [-1.519, 4.734, 4.484], [-3.038, 10.861, 4.484], [1.519, 4.734, 4.484], [0.002, 1.882, 5.03], [-4.562, 8.018, 5.052], [1.523, 8.007, 5.044], [-1.52, 8.018, 5.048], [-4.552, 4.305, 6.294], [-1.539, 4.278, 6.282], [-3.021, 10.46, 6.313], [1.517, 4.29, 6.302], [-4.539, 7.472, 6.772], [-1.506, 7.529, 6.792], [-0.019, 1.359, 6.747], [1.516, 7.565, 6.797], [-3.016, 6.538, 7.123], [0.014, 6.562, 7.162], [-6.084, 6.578, 7.199], [3.02, 6.563, 7.177], [3.051, 4.671, 7.409], [-0.037, 4.661, 7.382], [-1.482, 10.786, 7.458], [-3.048, 4.645, 7.47], [-1.521, 8.872, 8.12], [-4.546, 8.844, 8.136], [-0.026, 2.702, 8.07], [-3.012, 2.734, 8.15], [-1.448, 4.779, 8.869], [-3.086, 10.923, 8.94], [-4.574, 4.791, 8.889], [1.565, 4.779, 8.888], [-3.018, 8.912, 9.431], [1.494, 2.722, 9.229], [-0.031, 9.062, 9.515], [-1.495, 2.942, 9.523], [-3.004, 7.062, 9.793], [-5.954, 7.043, 9.967], [0.023, 7.137, 9.914], [3.026, 7.124, 9.991], [-7.52, 6.142, 10.301], [1.492, 6.09, 10.21], [-1.534, 6.028, 10.363], [-4.423, 6.008, 10.518], [-3.054, 3.26, 10.668], [-1.614, 9.338, 10.731], [0.252, 3.043, 10.627], [-4.354, 9.298, 11.031], [-2.773, 9.824, 12.126], [1.611, 5.208, 11.836], [1.53, 3.204, 12.055], [-3.102, 4.261, 12.238], [-0.764, 4.792, 12.549], [-1.298, 7.178, 12.842], [-3.869, 7.297, 12.9], [-5.252, 4.914, 13.353], [0.077, 0.197, 12.984], [-1.301, 2.291, 13.233], [0.699, 8.446, 13.709], [2.153, 5.854, 13.626], [-2.003, 8.74, 14.577], [-4.489, 9.667, 14.358], [-0.209, 6.066, 14.93], [0.614, 3.426, 14.842], [-3.09, 6.223, 15.012], [-1.98, 3.897, 15.215], [-5.65, 7.148, 15.048], [-4.662, 4.105, 15.889], [-0.839, 1.172, 15.562], [1.236, 7.815, 16.179], [-2.659, 11.102, 15.554], [-1.272, 7.792, 17.007], [2.088, 5.149, 16.514], [-0.577, 5.184, 17.249], [-4.13, 8.461, 16.822], [-3.146, 5.816, 17.504], [0.865, 2.629, 17.298], [-1.981, 3.021, 17.946], [-5.955, 6.017, 17.577], [-0.167, 9.796, 18.357], [3.647, 6.684, 18.13], [0.96, 6.9, 18.766], [-2.949, 10.074, 18.808], [-1.976, 7.392, 19.363], [1.786, 4.223, 19.152], [-0.794, 4.9, 19.757], [-4.591, 7.871, 19.277], [-3.584, 5.233, 20.138], [0.069, 2.194, 19.932], [-2.624, 2.767, 20.476], [-6.293, 5.848, 20.176], [-0.959, 9.466, 21.024], [3.117, 6.004, 20.626], [0.246, 6.502, 21.561], [-3.711, 9.546, 21.397], [-2.314, 7.122, 21.849], [1.266, 4.0, 21.68], [-1.603, 4.446, 22.306], [-5.437, 7.517, 21.827]]}, "structure_relaxed_in_r2scan": {"lattice_angstrom": [[4.557, 6.128, 0.0], [-7.596, 6.128, 0.0], [3.006, 2.705, 38.227]], "species": ["Ti", "Ti", "Pd", "Pd", "Ti", "Pd", "Pd", "Pd", "Pd", "Pd", "Ti", "Pd", "Ti", "Ti", "O", "Ti", "Ti", "Ti", "O", "O", "O", "O", "O", "O", "O", "O", "Ga", "Ga", "Ga", "Ga", "O", "O", "O", "O", "Ga", "Ga", "Ga", "Ga", "O", "O", "O", "O", "O", "O", "O", "O", "Ga", "Ga", "Ga", "Ga", "O", "O", "O", "O", "Ga", "Ga", "Ga", "Ga", "O", "O", "O", "O", "O", "O", "O", "O", "Ga", "Ga", "Ga", "Ga", "O", "O", "O", "O", "Ga", "Ga", "Ga", "Ga", "O", "O", "O", "O", "O", "O", "O", "O", "Ga", "Ga", "Ga", "Ga", "O", "O", "O", "O", "Ga", "Ga", "Ga", "Ga", "O", "O", "O", "O", "O", "O", "O", "O", "Ga", "Ga", "Ga", "Ga", "O", "O", "O", "O", "Ga", "Ga", "Ga", "Ga", "O", "O", "O", "O", "O", "O", "O", "O", "Ga", "Ga", "Ga", "Ga", "O", "O", "O", "O", "Ga", "Ga", "Ga", "Ga", "O", "O", "O", "O", "O", "O", "O", "O", "Ga", "Ga", "Ga", "Ga", "O", "O", "O", "O", "Ga", "Ga", "Ga", "Ga", "O", "O", "O", "O", "O", "O", "O", "O", "Ga", "Ga", "Ga", "Ga", "O", "O", "O", "O", "Ti", "Ti", "Ga", "Ga", "O", "O", "O", "O", "Ti", "O", "Ti", "Ti", "Pd", "Ga", "Pd", "Pd", "Pd", "Ga", "Pd", "Ti", "Pd", "Pd", "Pd", "Ti", "Ti", "Pd", "Pd", "Pd", "Pd", "Ti", "Ti", "Pd", "Pd", "Ti", "Ti", "Pd", "Pd", "Pd", "Pd", "Ti", "Ti", "Pd", "Pd", "Ti", "Ti", "Pd", "Pd", "Pd", "Pd", "Ti", "Ti", "Pd", "Pd", "Ti", "Ti", "Pd", "Pd", "Pd", "Pd"], "cartesian_positions_angstrom": [[-2.704, 8.624, -15.775], [1.069, 5.317, -15.875], [-2.035, 5.665, -15.27], [2.124, 2.852, -15.569], [-4.845, 6.368, -14.595], [-2.333, 2.768, -14.437], [0.309, 1.459, -14.212], [-2.393, 10.898, -14.301], [2.74, 6.086, -14.055], [0.081, 6.476, -13.764], [-0.094, 9.707, -13.817], [-2.064, 8.139, -13.519], [-0.346, 3.882, -13.371], [-4.628, 9.034, -13.086], [-4.149, 7.162, -12.953], [-2.96, 5.496, -12.53], [-2.948, 11.803, -12.124], [1.538, 5.806, -11.938], [-4.274, 4.087, -11.982], [1.412, 3.888, -11.896], [-1.45, 4.197, -11.851], [-3.519, 10.081, -11.648], [3.018, 6.303, -10.706], [-6.274, 6.183, -10.72], [-3.002, 6.202, -10.689], [0.202, 6.296, -10.619], [0.016, 9.508, -10.297], [-1.51, 3.418, -10.202], [-3.088, 9.385, -10.012], [1.49, 3.327, -10.089], [-4.631, 8.379, -9.887], [-1.496, 8.486, -10.019], [-0.041, 2.366, -9.881], [1.541, 8.558, -9.901], [-4.606, 6.486, -9.677], [-1.465, 6.565, -9.619], [-0.036, 0.491, -9.412], [1.54, 6.71, -9.322], [-4.596, 4.681, -8.907], [1.56, 4.674, -8.789], [-1.463, 4.716, -8.838], [-3.086, 10.778, -8.77], [-3.018, 6.742, -8.141], [-6.118, 6.726, -8.11], [3.038, 6.779, -8.065], [0.021, 6.781, -8.066], [-3.028, 4.894, -7.466], [-1.529, 10.977, -7.431], [0.005, 4.864, -7.419], [3.037, 4.81, -7.384], [-4.552, 9.03, -7.092], [-1.538, 9.068, -7.134], [0.022, 2.947, -7.098], [-3.035, 2.977, -7.127], [-3.032, 8.03, -6.81], [-6.073, 8.05, -6.797], [-0.003, 8.131, -6.787], [-1.515, 2.014, -6.771], [-3.043, 11.34, -6.25], [-4.559, 5.191, -6.283], [1.524, 5.212, -6.253], [-1.516, 5.201, -6.264], [0.002, 7.638, -5.026], [-1.522, 1.503, -5.021], [-3.034, 7.613, -5.024], [-6.078, 7.611, -5.02], [-3.038, 10.878, -4.484], [-4.557, 4.751, -4.484], [1.519, 4.751, -4.484], [-1.519, 4.751, -4.484], [0.0, 3.757, -4.196], [-4.557, 9.885, -4.196], [-3.038, 3.757, -4.196], [-1.519, 9.885, -4.196], [0.0, 1.848, -3.866], [-4.557, 7.976, -3.866], [1.519, 7.976, -3.866], [-1.519, 7.976, -3.866], [-3.038, 12.213, -3.178], [-4.557, 6.085, -3.178], [1.519, 6.085, -3.178], [-1.519, 6.085, -3.178], [0.0, 8.141, -2.462], [-1.519, 2.013, -2.462], [-3.038, 8.141, -2.462], [-6.076, 8.141, -2.462], [0.0, 6.251, -1.775], [3.038, 6.251, -1.775], [-3.038, 6.251, -1.775], [-6.076, 6.251, -1.775], [0.0, 4.341, -1.445], [3.038, 4.341, -1.445], [-3.038, 4.341, -1.445], [-1.519, 10.469, -1.445], [0.0, 9.476, -1.156], [-1.519, 3.348, -1.156], [-3.038, 9.476, -1.156], [1.519, 3.348, -1.156], [0.0, 0.476, -0.616], [-4.557, 6.604, -0.616], [1.519, 6.604, -0.616], [-1.519, 6.604, -0.616], [0.0, 9.008, 0.616], [-1.519, 2.88, 0.616], [-3.038, 9.008, 0.616], [1.519, 2.88, 0.616], [0.0, 0.008, 1.156], [-4.557, 6.136, 1.156], [1.519, 6.136, 1.156], [-1.519, 6.136, 1.156], [0.0, 5.143, 1.445], [3.038, 5.143, 1.445], [-3.038, 5.143, 1.445], [-6.076, 5.143, 1.445], [0.0, 3.233, 1.775], [-4.557, 9.361, 1.775], [-3.038, 3.233, 1.775], [-1.519, 9.361, 1.775], [0.0, 1.343, 2.462], [-4.557, 7.471, 2.462], [1.519, 7.471, 2.462], [-1.519, 7.471, 2.462], [0.0, 9.527, 3.178], [-1.519, 3.399, 3.178], [-3.038, 9.527, 3.178], [1.519, 3.399, 3.178], [0.0, 7.636, 3.866], [-1.519, 1.509, 3.866], [-3.038, 7.636, 3.866], [-6.076, 7.636, 3.866], [0.0, 5.727, 4.196], [3.038, 5.727, 4.196], [-3.038, 5.727, 4.196], [-6.076, 5.727, 4.196], [-4.557, 4.734, 4.484], [-1.519, 4.734, 4.484], [-3.038, 10.861, 4.484], [1.519, 4.734, 4.484], [0.002, 1.864, 4.999], [-4.558, 7.992, 5.023], [1.522, 7.986, 5.015], [-1.517, 7.988, 5.02], [-4.555, 4.27, 6.258], [-1.534, 4.251, 6.244], [-3.021, 10.421, 6.272], [1.534, 4.275, 6.269], [-4.534, 7.455, 6.772], [-1.506, 7.506, 6.793], [-0.009, 1.342, 6.739], [1.519, 7.547, 6.794], [-3.015, 6.504, 7.058], [0.017, 6.53, 7.089], [-6.076, 6.538, 7.113], [3.025, 6.536, 7.092], [3.073, 4.651, 7.424], [-0.028, 4.622, 7.374], [-1.486, 10.756, 7.477], [-3.05, 4.608, 7.477], [-1.523, 8.841, 8.087], [-4.542, 8.823, 8.09], [0.007, 2.688, 8.014], [-3.006, 2.708, 8.115], [-1.444, 4.754, 8.798], [-3.07, 10.924, 8.864], [-4.559, 4.764, 8.833], [1.562, 4.768, 8.837], [-3.026, 8.909, 9.43], [1.513, 2.713, 9.219], [-0.037, 9.067, 9.532], [-1.489, 2.925, 9.532], [-2.986, 7.057, 9.787], [-5.901, 7.03, 9.903], [0.022, 7.137, 9.876], [3.011, 7.086, 9.906], [-7.501, 6.172, 10.317], [1.486, 6.083, 10.199], [-1.523, 5.992, 10.334], [-4.405, 6.026, 10.571], [-3.044, 3.249, 10.645], [-1.621, 9.371, 10.677], [0.224, 2.987, 10.564], [-4.377, 9.342, 10.933], [-2.778, 9.959, 12.067], [1.611, 5.202, 11.819], [1.524, 3.157, 12.026], [-3.084, 4.286, 12.219], [-0.78, 4.816, 12.485], [-1.394, 7.154, 12.888], [-3.928, 7.498, 12.881], [-5.248, 5.108, 13.178], [0.075, 0.381, 12.973], [-1.391, 2.361, 13.252], [0.642, 8.502, 13.659], [2.181, 5.899, 13.577], [-2.003, 8.93, 14.453], [-4.58, 9.765, 14.349], [-0.202, 6.096, 14.855], [0.552, 3.492, 14.816], [-3.134, 6.361, 14.982], [-2.041, 4.003, 15.211], [-5.683, 7.228, 15.034], [-4.71, 4.263, 15.781], [-0.898, 1.263, 15.564], [1.183, 7.885, 16.113], [-2.686, 11.189, 15.469], [-1.315, 7.859, 16.891], [2.055, 5.209, 16.524], [-0.6, 5.252, 17.187], [-4.204, 8.556, 16.785], [-3.172, 5.887, 17.455], [0.81, 2.712, 17.249], [-2.059, 3.095, 17.885], [-6.019, 6.097, 17.552], [-0.219, 9.89, 18.242], [3.581, 6.732, 18.102], [0.88, 7.02, 18.729], [-2.942, 10.092, 18.651], [-2.008, 7.475, 19.272], [1.742, 4.3, 19.085], [-0.839, 4.974, 19.655], [-4.597, 7.959, 19.245], [-3.634, 5.27, 20.057], [0.008, 2.26, 19.87], [-2.686, 2.818, 20.412], [-6.331, 5.921, 20.121], [-1.017, 9.538, 20.976], [3.021, 6.151, 20.613], [0.178, 6.52, 21.502], [-3.747, 9.682, 21.272], [-2.395, 7.203, 21.743], [1.225, 4.066, 21.587], [-1.645, 4.523, 22.196], [-5.452, 7.618, 21.771]]}}], "notes_on_the_results": {"notes": ["in cells 1 and 2 one or more of the contact's atoms have at least four O neighbours, as in their oxide, which the mixed layer's thickness can miss; the barrier is that of this reacted interface", "in cells 1 and 2 the two interfaces together hold much more O than the semiconductor's formula gives, as the search could add and remove atoms; a real contact with less O to draw on could have another barrier", "at electron barriers under 0.31 eV the Fermi level is inside r²SCAN's own conduction band, whose electrons may hold the barrier up", "in 1 of its 2 cells the two crystals have mixed, so the interface isn't abrupt: the barrier there is that of the mixed layer found, and not of the contact's own crystal and face, and the interface energy includes the heat of that reaction, as far as this thin cell and short search let it go", "the search could add or remove atoms at the chemical potentials given, as if from a reservoir, and the interface energy includes what that gained; had the two crystals been their only source, with pure elements left over, the same cells would give 0.47 J/m², or less if those elements reacted in turn", "the valence edge is the highest level on the k-mesh, without spin–orbit coupling, so the gap and the hole barrier may be a little over this method's converged values"]}, "run_times": ["structure search with the learned potential PET-MAD, 2 runs (233 to 242 atoms): 1,232 to 1,451 s each on 16 vCPUs (AMD EPYC).", "r²SCAN relaxation, 2 runs (233 to 242 atoms): 464 to 704 s each on 16 vCPUs (AMD EPYC).", "r²SCAN single point (242 atoms): 488 s on 60 vCPUs (AMD EPYC).", "r²SCAN single point (233 atoms): 285 s on 60 vCPUs (AMD EPYC)."]}